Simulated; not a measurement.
{"formula": "Yb2Sn", "space_group": "P6_3/mmc", "property": "surface energy and work function", "of": {"face": "(1 0 -1 0)", "termination": "half a plane of Yb, with YbSn at 1.54 Å beneath it as cut"}, "method": {"name": "r²SCAN on a slab", "program": "dft", "known_error": "In our r²SCAN tests, work functions were 0.2 eV too low on average and up to 0.7 (37 faces of 16 crystals), and five elements' mean surface energies within 21% of measurement; compounds' are untested."}, "notes": ["The surface stress is rough: in our test on one face of a metal, it went from 0.8 to 1.9 N/m with the mesh and the thickness.", "The cut leaves half of one plane on each side, and a face that ends in a whole plane can have very different values.", "The cut breaks 22.0 Yb–Sn (3.07 to 3.52 Å) and 16.5 Yb–Yb (3.52 Å) bonds per nm², for the two new faces together.", "The slab is bare and stoichiometric. A learned potential (PET-OMat) chose its cut and starting positions, from which r²SCAN relaxed it. A reconstruction may have been missed, and no other thickness was tried.", "The values leave out spin–orbit coupling.", "The remaining notes are on the crystal's structure and ground state.", "r²SCAN binds trivalent Yb too weakly, by about 0.6 eV for each Yb atom beyond its usual error, and divalent YbCl₂ by 0.4, in our tests against measurement. It also puts Yb's filled 4f levels too high, which narrows the gap of a compound of divalent Yb or closes it."], "caution": "The crystal's structure or ground state is in some doubt; see the notes after the results.", "structure": {"cell": {"a": 5.323, "c": 6.847}, "sites": [["Yb", "2a", 0, 0, 0], ["Yb", "2c", "1/3", "2/3", 0.25], ["Sn", "2d", "1/3", "2/3", 0.75]], "relaxed_in": "r²SCAN", "starting_structure": "a measured one from the Crystallography Open Database", "slab": {"atoms": 36, "thickness_A": 13.8, "surface_cell": {"a": 6.85, "b": 10.64, "gamma": 90.0}}}, "values": {"surface_energy_J_per_m2": 0.96, "work_function_eV": 3.12, "tensile_surface_stress_averaged_over_directions_N_per_m": 0.4, "outer_atoms_move_out_from_slab_middle_A": {"Yb": -0.35}}, "ground_state": {"method": "r²SCAN", "program": "dft", "energy_above_hull_meV_per_atom": 0, "magnetic_order": "none"}, "notes_on_the_results": {"notes": ["Another cut of this face gives 1.08 J/m².", "The remaining notes are on the crystal's structure and ground state.", "One compound that might be among its lowest competing phases, Yb₅Sn₃ (from the Materials Project, space group P6_3/mcm, with 16 atoms in its primitive cell), went uncalculated, so the energy above the hull may be too low.", "Learned potentials relaxed some other structures of this formula and put them higher, and DFT didn't calculate them, so one may still be lower.", "Spin–orbit coupling takes the ground state's density of states at the Fermi level from 0.73 to 7.49 per eV per atom. So large a change may come from a sharp peak, and is then unreliable."]}, "run_times": {"this_property": ["The learned potential PET-OMat, first guess at the structure, which DFT may not use (6 atoms): 16 s on 4 vCPUs (AMD EPYC).", "The learned potential PET-OMat, screening and relaxations of candidate slabs, 3 runs (at most 112 atoms): from 18 s (1 face) to 2.0 min (13 faces) on 16 vCPUs, summing to 3.0 min.", "r²SCAN relaxation in a fixed cell, 5 runs (cell with vacuum): from 9 s (12 atoms, 49 k-points, 5 steps) to 86 s (36 atoms, 24 k-points, 4 steps) on 16 vCPUs, summing to 3.3 min.", "r²SCAN single point, 6 runs: from 14 s (18 atoms, 88 k-points, cell with vacuum) to 54 s (36 atoms, 48 k-points, cell with vacuum) on 16 vCPUs, summing to 2.7 min.", "r²SCAN single point, 4 runs: from 23 s (6 atoms, 1,210 k-points) to 87 s (6 atoms, 1,200 k-points) on 4 vCPUs (Intel Xeon), summing to 4.2 min.", "Together these used 2.7 vCPU-hours.", "These runs were for 5 cuts of its faces together."]}}